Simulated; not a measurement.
{"formula": "CsCuPuSe3", "space_group": "Cmcm", "property": "refractive index and optical absorption", "method": {"name": "r²SCAN+rVV10 by independent particles, moved to HSE06's gap, without excitons, local fields, phonons or spin–orbit coupling", "program": "dft", "known_error": "We have no test on magnets, and in our tests on 54 other crystals with direct gaps over 1.2 eV, it missed the refractive index measured below the gap by 3% on average."}, "notes": ["Spin–orbit coupling, which is left out, splits a partly filled f shell, and may change the gap and this spectrum markedly.", "The onsets share the error of HSE06's gap. We have no test on such magnets, and in our tests on four magnetic dioxides of actinides HSE06 missed the measured gap by 0.3 eV on average.", "The remaining notes are on the crystal's structure and ground state.", "A partly filled 5f shell has several states in r²SCAN, and a calculation can end in one that is up to 0.1 eV per atom above the lowest, with another gap and another ranking of the magnetic orders.", "r²SCAN puts the filled 5f levels of plutonium too high and the empty ones too low, so the real gap may be much wider than r²SCAN's.", "r²SCAN+rVV10 can choose the wrong magnetic order, or give one to a crystal that really has none."], "caution": "Some of these results are doubtful; see the notes after them.", "structure": {"cell": {"a": 4.14, "b": 15.605, "c": 10.691}, "sites": [["Cs", "4c", 0, 0.2582, 0.25], ["Cu", "4c", 0, 0.5355, 0.25], ["Pu", "4a", 0, 0, 0], ["Se", "4c", 0, 0.9454, 0.25], ["Se", "8f", 0, 0.3829, 0.5583]], "relaxed_in": "r²SCAN+rVV10", "starting_structure": "a guess, made by putting other elements into another crystal's structure, and relaxing or resizing it with learned potentials"}, "values": {"refractive_index_at_long_wavelengths": 2.81, "electronic_permittivity": 8.02, "refractive_index_at_589_nm": 2.19, "refractive_index_at_589_nm_by_polarisation": {"along a": 2.44, "along b": 2.51, "along c": 1.63}, "birefringence_at_long_wavelengths": 0.828, "birefringence_at_589_nm": 0.876, "abbe_number": null, "onset_of_direct_absorption_at_1_per_μm_eV": 1.29, "onset_above_band_gap_eV": 0.32, "onset_of_direct_absorption_at_10_per_μm_eV": 1.54, "direct_absorption_at_589_nm_per_μm": 29, "efficiency_of_an_ideal_solar_cell_0.5_μm_thick_by_direct_absorption_percent": 22.7}, "ground_state": {"method": "r²SCAN+rVV10", "program": "dft", "energy_above_hull_meV_per_atom": 0, "magnetic_order": "antiferromagnetic", "kind_of_order_is_decided_in_this_method": false}, "notes_on_the_results": {"notes": ["Every transition is moved up by 0.77 eV, which makes the least direct gap 1.17 eV, as in HSE06. The band gap in HSE06 is 0.98 eV, and without phonons nothing is absorbed between the two.", "The transition across r²SCAN+rVV10's least direct gap is forbidden or nearly so: its Kane energy 2|p|²/m is under 0.01 eV. No transition at that point up to 3.0 eV higher has a mean Kane energy of 1 eV.", "Some polarisation reaches 1 per μm at 1.28 eV, and at 1.64 eV all of them do, a spread of 0.36 eV. By axis, it is first reached at 1.28 eV along a, 1.64 eV along b and 1.31 eV along c.", "Up to 8 eV, the mean ε₂, smoothed by 0.1 eV, has peaks of 9.6 at 1.8 eV and 5.6 at 5.3 eV.", "Light of 589 nm lies above the direct gap, so the index there is the real part of a complex one, which we haven't tested and which can change fast with the wavelength. The mean index doesn't rise from 656 nm to 486, where it is 2.77 and 2.12, so it has no Abbe number.", "The mean indices, the absorption, its onsets and the efficiency are from n and k averaged over the three principal polarisations, whose permittivities are the eigenvalues of the complex tensor. The electronic permittivity is the mean of those eigenvalues in the static limit, and so needn't be the mean index squared. At 589 nm the three polarisations have indices of 1.63, 2.44 and 2.51, and coefficients 4πk/λ of 58, 27 and 2.9 per μm. Where the polarisations differ much, a real film or powder can be far from their mean, depending on its grains' size and orientation. Strong transitions at lower photon energies push at least one polarisation's ε₁ near or below zero there. Local fields and those transitions' lifetimes would move and weaken that resonance, so the values at this wavelength are only rough.", "Sunlight (AM1.5G) offers 49.6 mA/cm² above the band gap of 0.98 eV, of which a film 500 nm thick on a mirror, with no reflection at its front, absorbs 36.3 by direct transitions. With only the radiative loss of a perfect absorber with that gap, a film's efficiency would be 22.7%. That is as uncertain as the absorption near the edge.", "The shift exceeds the gap that it corrects, so the strength of the absorption near the edge is uncertain. Where that absorption is strong, the index is uncertain too, even at long wavelengths. In a magnet one shift for all transitions is crude, and those within an ion's own shell, which colour many such crystals, are missing. With Pu, spin–orbit coupling could lower the edge by anything from almost nothing to about 1.2 eV, and no value from this spectrum is corrected for that. If p, d or f levels of Pu form a band edge, spin–orbit coupling mixes them, which can brighten a weak or forbidden transition, though not one that parity forbids, and can shrink the spread between polarisations. r²SCAN+rVV10 misplaces the f levels of Pu, so the transitions from or to them are unreliable.", "The remaining notes are on the crystal's structure and ground state.", "The ground state's moments on plutonium are the spins alone, without the orbital moments that spin–orbit coupling brings. The real moments on plutonium, and their order, may be quite different, or they may vanish.", "The magnetic order is undecided, since the lowest states are too close to rank with confidence.", "The ground state's band edges weren't searched for again with spin–orbit coupling, so its gap with that may be too wide."]}, "run_times": {"this_property": ["HSE06 single point with band energies, 2 runs (24 atoms, 12 k-points, bands at 5 k-points, spin-polarised): 19 min to 1.9 h each on 32 vCPUs (Intel Xeon).", "PBEsol+U single point, with its SCF unconverged (24 atoms, 6 k-points, spin-polarised): 3.4 min on 4 vCPUs (Intel Xeon).", "PBEsol+U single point (24 atoms, 6 k-points, spin-polarised): 8.2 min on 16 vCPUs (Intel Xeon).", "PBEsol+U single point (24 atoms, 6 k-points, spin-polarised): 31 s on 4 vCPUs (Intel Xeon).", "PBEsol+U search for the lowest filling of the orbitals (24 atoms, 6 k-points, spin-polarised, light settings): 5.0 min on 4 vCPUs (Intel Xeon).", "r²SCAN+rVV10 single point with independent-particle optics, 2 runs (24 atoms, 60 k-points, spin-polarised): 12 min (1 k-point for the optics, 79 empty bands) and 45 min (170 empty bands, k·p interpolation between the k-points) on 32 vCPUs (Intel Xeon).", "Together these used 103 vCPU-hours."]}}